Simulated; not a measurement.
{"formula": "Sc2S2IBr", "space_group": "Pmm2", "property": "orbital make-up of the electronic states", "method": {"name": "r²SCAN+rVV10, with Löwdin's projections of the states", "program": "our DFT code", "known_error": "In our tests on 61 crystals, our DFT code and VASP agreed within 0.05 eV on a centre and 1 point on a share nine times in ten, but another choice of orbitals often changes a share by 10 to 60% of itself, and typically moves a centre by 0.1 eV, or by 0.3 for an early metal's d and 0.7 for a metal's p."}, "notes": ["Our DFT code projects the states on free atoms' orbitals, made orthogonal by Löwdin's method, and our own script averages over energy, so counts and shares are approximate.", "A shell's centre is the mean energy of the middle 80% of its filled states, over all its element's atoms, and its marks are the means around their 10% and 90% points. Its count includes its share of the bonds, so a formally empty shell has one too.", "Energies are from the valence-band top, and states are counted down to −17 eV. A shell may have gaps between its marks, so its centre is a mean and needn't be a level. Weight in a distant band can pull a mark far out, and the centre too.", "The shares of the highest filled and the lowest empty state are means over any states that are degenerate with them. Those within 0.3 eV can differ, since a flatter band nearby can outweigh that state.", "The rest of the states lies in shells that aren't named, such as most elements' outer s, or in no orbital, as between the atoms. Most metals' empty p shells aren't projected on, so their neighbours' counts and shares take in part of that weight.", "The d shell of Sc is wide enough to take in part of the neighbours' states, so its weight in the filled states can be too high.", "These states are calculated without spin–orbit coupling, which would split Br 4p and I 5p.", "The remaining notes are on the crystal's structure and ground state.", "The gap in r²SCAN+rVV10 is typically 20 to 30% too narrow, by our tests.", "With spin–orbit coupling a gap in r²SCAN+rVV10 is usually too narrow, so it needn't be nearer the real one than the gap without."], "values": {"filled_shells": {"Sc 3d": {"electrons_per_atom": 1.6, "centre_eV": null, "lower_mark_eV": null, "upper_mark_eV": -1.2}, "S 3p": {"electrons_per_atom": 4.8, "centre_eV": -2.41, "lower_mark_eV": -3.9, "upper_mark_eV": -1.0}, "I 5p": {"electrons_per_atom": 5.3, "centre_eV": -1.49, "lower_mark_eV": -3.0, "upper_mark_eV": -0.6}, "Br 4p": {"electrons_per_atom": 5.4, "centre_eV": -2.38, "lower_mark_eV": -3.5, "upper_mark_eV": -1.2}}, "shares_within_0.3_eV_of_the_valence_band_top_percent": {"I 5p": 61, "S 3p": 26, "Sc 3d": 6, "Br 4p": 5, "the rest": 1}, "shares_within_0.3_eV_of_the_conduction_band_bottom_percent": {"Sc 3d": 84, "S 3p": 6, "I 5p": 3, "Br 4p": 2, "the rest": 5}, "shares_of_the_highest_filled_state_percent": {"I 5p": 57, "S 3p": 34, "Br 4p": 6, "Sc 3d": 2, "the rest": 1}, "shares_of_the_lowest_empty_state_percent": {"Sc 3d": 83, "S 3p": 8, "I 5p": 4, "the rest": 5}}, "structure": {"cell": {"a": 3.828, "b": 5.082, "c": 8.449}, "sites": [["Sc", "1a", 0, 0, 0], ["Sc", "1d", 0.5, 0.5, 0.2396], ["S", "1b", 0, 0.5, 0.0358], ["S", "1c", 0.5, 0, 0.2048], ["I", "1b", 0, 0.5, 0.4912], ["Br", "1c", 0.5, 0, 0.7801]], "relaxed_in": "r²SCAN+rVV10", "starting_structure": "a calculated one from the Open Quantum Materials Database"}, "ground_state": {"method": "r²SCAN+rVV10", "program": "our DFT code", "energy_above_hull_meV_per_atom": 3, "magnetic_order": "none"}, "notes_on_the_results": {"notes": ["Part of Sc 3d lies far down, among the s bands, which pull its lower mark down to −8.9 eV, and can pull its centre too, which comes out at −2.74 eV, so neither is given as a value."]}, "run_times": {"this_property": ["Our DFT code, r²SCAN+rVV10 single point with density of states (6 atoms, 105 k-points, 1,155-point k-mesh for the density of states): 14 s on 16 vCPUs (Intel Xeon)."]}}